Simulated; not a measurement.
{"material": "amorphous SiO₂/largely crystalline HfO₂ with an oxide layer of 50% Mg and 50% Nb", "family": "dipole layers between amorphous silica and largely crystalline hafnia", "design": {"dopant": "Nb", "codopant": "Mg", "share": 50}, "added_cations_1e14_per_cm2": {"Mg": 3.63, "Nb": 3.63}, "method": "Learned potentials made this structure. NEP89 quenched the two films, and PET-MAD relaxed them, and then, with every mass set to 25 u, melted the middle of the stack at 5000 K, held it at 3200 K for 4.5 ps, cooled it to 1400 K in 9 ps and then to 100 K, and relaxed it. r²SCAN at 500 eV (PAW, Γ point, dipole correction) then relaxed it for up to 12 steps, towards 0.12 eV/Å. Atoms tagged 0 stayed where the potentials put them, and those tagged 2 moved as one body. The undoped stacks' and crystalline oxides' values were calculated beforehand in the DFT code, with the same PAW files. A threshold shift is the vacuum step of a blank, which is the same stack with a layer of HfO₂, less this stack's.", "check_against_measurements": "This method missed its check: for six elements, differences between mean shifts were 0.32 V off, where 0.25 was allowed and predicting no change gives 0.44. That supports a large change's direction, and not its size. The other quantities are unchecked. No measured shift was compared for Nb.", "limits": "There is no silicon channel, gate metal or fixed charge, and the layer was put at the interface by hand. The potentials have no explicit long-range electrostatics. PET-MAD's energies favour large dipoles more than r²SCAN's do, so it probably exaggerates differences between layers. The slab's free faces can set its gap. The melt's height is fixed by an assumed volume for each oxide, which the added thickness mostly repeats.", "note": "This is one small glass. Its step scatters from glass to glass by 0.6 to 1.2 V, depending on the layer, so only the mean of many is a prediction. A state's shares are as the DFT code divides it among the atoms, and another division would give other shares.", "zero_of_the_shifts": "The blank only adds HfO₂ to HfO₂, which should shift nothing, yet its vacuum step lies 0.26 ± 0.05 V from that of the stack with no layer, for an unknown cause. So the zero of these shifts is unsure by about that much, and those from the blank were mostly more negative than the measured ones. This layer's mean shift is negative from the blank and positive from the stack with no layer, so the calculation doesn't show which way it moves a threshold.", "threshold_shift_of_all_cells_V": {"mean": -0.062, "standard_error": 0.082, "cells": 128, "mean_from_the_stack_with_no_layer": 0.203}, "r2SCAN": {"vacuum_step_hafnia_less_silica_eV": -1.796, "slab_gap_eV": 3.064, "highest_filled_state_shares": {"O": 0.94, "Si": 0.04, "Hf": 0.0, "Nb": 0.0, "Mg": 0.01}, "lowest_empty_state_shares": {"O": 0.33, "Si": 0.04, "Hf": 0.01, "Nb": 0.63, "Mg": 0.0}, "threshold_shift_V": 0.845, "largest_force_left_eV_per_angstrom": 0.115, "dopants": {"Mg": {"effective_coordination_number": 3.74, "oxygen_bond_angstrom": 1.992, "share_of_its_oxygens_on_Si": 0.79, "share_of_its_oxygens_on_Hf": 0.36}, "Nb": {"effective_coordination_number": 4.34, "oxygen_bond_angstrom": 1.897, "share_of_its_oxygens_on_Si": 0.4, "share_of_its_oxygens_on_Hf": 0.6}}, "Si_O_Si_bridges": 39, "oxygens_on_one_Si": 18, "O_O_bonds": 0}, "structure_from_the_learned_potentials": {"cell_angstrom": [10.5, 10.5, 29.0], "elements": "O O O O Si O O Si O O O Si O O Si O O Si O O O O O O O O O O Si O Si O Si O O Si O Si O O O O Si O Si O O Si O O Si Si Si O O Si O O O O O Si Si O Si Si O Si Si Si O O O O O O O O O O Hf Hf Hf Hf Hf O Hf O O Hf Hf O O O O O O O O Hf O O O Hf Hf O Hf O O Hf Hf O Hf O O Hf O O O O O O Hf O O Hf Hf Hf O O Hf Hf Hf O Hf O O O O O O O O O Nb O Mg Mg O Nb O Mg Nb O Nb O O O O O O O O Mg O O", "tags": "0100001010110000100011001011011001110111011010101010100011111110001101102121212122212111221212222211221212211112222121111221121121112222111112211111111111111111111111", "positions_angstrom": [[1.927, 1.31, 7.742], [8.297, 10.158, 9.818], [3.949, 4.829, 5.971], [0.362, 1.265, 5.621], [1.901, 1.433, 6.109], [4.692, 8.739, 5.487], [5.359, 8.226, 13.652], [2.369, 4.428, 6.101], [3.623, 6.931, 12.145], [0.579, 6.617, 7.545], [2.229, 4.062, 11.136], [3.92, 8.282, 16.69], [9.398, 4.539, 7.322], [5.057, 4.369, 8.172], [8.849, 8.543, 6.166], [2.846, 0.21, 5.595], [0.089, 10.165, 12.055], [0.757, 1.27, 8.858], [10.086, 7.746, 5.445], [2.122, 8.178, 5.966], [7.851, 3.862, 13.425], [7.215, 5.292, 9.982], [7.41, 8.107, 5.534], [7.438, 3.297, 8.547], [10.412, 5.811, 16.872], [5.612, 6.641, 6.78], [4.432, 8.031, 9.731], [1.898, 8.317, 10.914], [5.364, 5.053, 6.741], [7.952, 9.045, 13.234], [4.947, 6.773, 13.087], [6.166, 9.104, 7.605], [8.04, 3.655, 7.07], [5.418, 3.61, 10.591], [0.197, 5.043, 9.66], [8.628, 8.682, 9.326], [9.86, 1.13, 8.054], [0.277, 0.718, 13.33], [3.9, 1.466, 11.232], [0.641, 2.474, 9.908], [2.357, 2.89, 5.547], [10.019, 8.312, 10.132], [7.349, 6.508, 11.056], [6.804, 4.389, 6.26], [0.647, 3.883, 10.688], [1.598, 4.3, 7.556], [6.24, 0.284, 12.197], [5.981, 8.136, 6.297], [8.503, 6.626, 12.193], [1.528, 5.65, 5.346], [4.938, 0.191, 11.223], [9.491, 1.085, 6.467], [6.28, 4.152, 9.316], [8.904, 10.156, 6.015], [3.611, 9.394, 7.793], [0.962, 7.053, 6.027], [2.621, 8.242, 15.8], [10.248, 4.065, 14.494], [4.082, 3.263, 13.37], [1.097, 10.441, 9.692], [7.456, 7.755, 10.031], [9.35, 3.432, 13.26], [3.481, 8.153, 11.075], [8.875, 8.168, 7.741], [4.966, 9.235, 8.684], [0.256, 5.11, 8.06], [6.034, 6.32, 11.978], [8.793, 7.631, 13.493], [3.306, 9.262, 6.193], [0.641, 9.298, 10.722], [5.306, 10.483, 9.661], [8.444, 2.309, 6.247], [2.559, 6.585, 23.592], [2.629, 2.249, 19.358], [2.555, 1.336, 23.595], [8.228, 0.753, 17.634], [6.057, 9.025, 23.65], [2.657, 1.003, 16.371], [4.304, 1.375, 21.64], [4.602, 0.645, 14.284], [9.557, 5.214, 22.12], [4.307, 2.628, 23.225], [0.808, 7.877, 23.222], [0.71, 5.968, 18.891], [7.806, 7.878, 23.222], [2.421, 10.196, 20.072], [0.784, 9.096, 19.582], [9.717, 2.035, 19.681], [7.806, 1.378, 21.64], [0.807, 2.627, 23.223], [4.225, 3.525, 19.583], [2.558, 9.026, 23.654], [3.892, 9.069, 18.157], [0.808, 4.099, 21.834], [0.803, 1.377, 21.638], [2.557, 3.777, 23.652], [9.556, 6.582, 23.592], [7.804, 6.628, 21.638], [7.533, 8.569, 17.731], [6.383, 10.247, 17.43], [6.055, 6.584, 23.592], [9.557, 3.773, 23.646], [0.186, 10.455, 14.753], [2.559, 10.464, 22.125], [0.77, 3.082, 19.897], [6.057, 1.335, 23.595], [6.057, 5.214, 22.121], [1.072, 4.03, 18.116], [9.9, 7.547, 18.935], [7.816, 8.342, 19.712], [3.096, 0.53, 18.252], [7.806, 9.351, 21.834], [6.057, 10.464, 22.125], [9.558, 9.022, 23.646], [6.058, 3.776, 23.649], [7.776, 1.764, 19.438], [4.305, 6.625, 21.635], [5.229, 9.085, 16.053], [0.882, 10.352, 18.015], [10.352, 7.718, 13.707], [5.876, 8.035, 19.95], [4.307, 4.099, 21.835], [4.306, 7.876, 23.222], [4.982, 1.071, 17.952], [7.977, 3.386, 18.114], [7.807, 2.628, 23.223], [9.948, 0.277, 16.694], [8.772, 7.139, 16.842], [4.307, 9.349, 21.836], [2.589, 4.946, 20.019], [3.071, 1.902, 14.724], [4.252, 7.132, 19.462], [9.558, 10.464, 22.123], [0.811, 9.35, 21.836], [2.557, 5.214, 22.122], [7.806, 4.1, 21.833], [6.826, 10.389, 19.597], [10.029, 4.874, 20.027], [6.149, 2.972, 19.799], [2.428, 3.778, 15.595], [5.43, 5.398, 19.78], [9.557, 1.332, 23.595], [0.806, 6.625, 21.638], [9.864, 8.729, 16.428], [6.0, 9.916, 14.165], [7.127, 0.067, 15.46], [4.463, 5.17, 16.14], [8.174, 10.332, 11.728], [10.137, 3.912, 11.912], [3.868, 3.26, 11.597], [4.65, 4.028, 17.758], [0.867, 8.512, 15.071], [0.638, 3.946, 16.176], [8.112, 6.894, 14.873], [6.689, 4.658, 18.203], [2.072, 7.465, 19.307], [10.499, 2.254, 16.425], [9.445, 9.752, 20.115], [9.504, 1.748, 13.172], [6.548, 5.044, 16.378], [4.979, 5.72, 14.288], [1.692, 1.519, 13.356], [7.741, 6.224, 18.522], [6.993, 5.212, 14.468], [4.288, 6.783, 17.341], [3.99, 9.521, 11.776]]}, "structure_after_r2SCAN": {"cell_angstrom": [10.5, 10.5, 29.0], "elements": "O O O O Si O O Si O O O Si O O Si O O Si O O O O O O O O O O Si O Si O Si O O Si O Si O O O O Si O Si O O Si O O Si Si Si O O Si O O O O O Si Si O Si Si O Si Si Si O O O O O O O O O O Hf Hf Hf Hf Hf O Hf O O Hf Hf O O O O O O O O Hf O O O Hf Hf O Hf O O Hf Hf O Hf O O Hf O O O O O O Hf O O Hf Hf Hf O O Hf Hf Hf O Hf O O O O O O O O O Nb O Mg Mg O Nb O Mg Nb O Nb O O O O O O O O Mg O O", "tags": "0100001010110000100011001011011001110111011010101010100011111110001101102121212122212111221212222211221212211112222121111221121121112222111112211111111111111111111111", "positions_angstrom": [[1.927, 1.31, 7.742], [8.382, 10.195, 9.77], [3.949, 4.829, 5.971], [0.362, 1.265, 5.621], [1.901, 1.433, 6.109], [4.692, 8.739, 5.487], [5.496, 8.139, 13.39], [2.369, 4.428, 6.101], [3.606, 6.901, 12.075], [0.579, 6.617, 7.545], [2.278, 4.064, 11.153], [4.06, 8.035, 16.426], [9.398, 4.539, 7.322], [5.057, 4.369, 8.172], [8.849, 8.543, 6.166], [2.846, 0.21, 5.595], [0.12, 10.05, 11.942], [0.757, 1.27, 8.858], [10.086, 7.746, 5.445], [2.122, 8.178, 5.966], [7.803, 3.654, 13.199], [7.227, 5.386, 9.766], [7.41, 8.107, 5.534], [7.438, 3.297, 8.547], [10.525, 5.563, 16.653], [5.612, 6.641, 6.78], [4.48, 8.01, 9.705], [1.926, 8.254, 10.763], [5.364, 5.053, 6.741], [8.063, 8.987, 13.094], [4.98, 6.701, 12.922], [6.166, 9.104, 7.605], [8.04, 3.655, 7.07], [5.523, 3.607, 10.584], [0.229, 5.026, 9.657], [8.628, 8.705, 9.296], [9.86, 1.13, 8.054], [0.322, 0.588, 13.192], [3.951, 1.477, 11.211], [0.718, 2.456, 9.91], [2.357, 2.89, 5.547], [10.003, 8.236, 10.071], [7.323, 6.525, 10.906], [6.804, 4.389, 6.26], [0.712, 3.87, 10.674], [1.598, 4.3, 7.556], [6.304, 0.23, 12.091], [5.981, 8.136, 6.297], [8.477, 6.545, 12.033], [1.528, 5.65, 5.346], [4.955, 0.177, 11.185], [9.491, 1.085, 6.467], [6.294, 4.173, 9.273], [8.904, 10.156, 6.015], [3.611, 9.394, 7.793], [0.962, 7.053, 6.027], [2.76, 8.028, 15.532], [10.156, 3.855, 14.392], [4.203, 3.197, 13.319], [1.084, 10.393, 9.616], [7.403, 7.856, 10.005], [9.318, 3.26, 13.116], [3.494, 8.134, 11.014], [8.875, 8.168, 7.741], [4.966, 9.235, 8.684], [0.256, 5.11, 8.06], [6.002, 6.197, 11.778], [8.869, 7.546, 13.301], [3.306, 9.262, 6.193], [0.652, 9.215, 10.607], [5.304, 10.5, 9.621], [8.444, 2.309, 6.247], [2.699, 6.267, 23.286], [2.748, 1.965, 19.086], [2.695, 1.018, 23.289], [8.307, 0.496, 17.444], [6.197, 8.707, 23.344], [2.743, 0.789, 16.139], [4.444, 1.057, 21.334], [4.708, 0.517, 14.146], [9.698, 4.896, 21.814], [4.447, 2.311, 22.919], [0.948, 7.559, 22.916], [0.836, 5.686, 18.657], [7.946, 7.56, 22.916], [2.56, 9.882, 19.786], [0.907, 8.815, 19.288], [9.838, 1.76, 19.404], [7.946, 1.06, 21.334], [0.947, 2.309, 22.917], [4.366, 3.228, 19.257], [2.698, 8.708, 23.348], [4.043, 8.815, 17.892], [0.949, 3.781, 21.528], [0.943, 1.059, 21.332], [2.697, 3.459, 23.346], [9.696, 6.264, 23.286], [7.944, 6.31, 21.332], [7.681, 8.331, 17.494], [6.47, 9.982, 17.249], [6.195, 6.266, 23.286], [9.697, 3.455, 23.34], [0.246, 10.269, 14.577], [2.699, 10.146, 21.82], [0.903, 2.777, 19.621], [6.197, 1.018, 23.289], [6.197, 4.896, 21.815], [1.187, 3.763, 17.873], [10.013, 7.253, 18.719], [7.956, 8.033, 19.458], [3.203, 0.264, 17.994], [7.947, 9.033, 21.528], [6.197, 10.146, 21.819], [9.698, 8.704, 23.34], [6.198, 3.458, 23.343], [7.893, 1.51, 19.188], [4.445, 6.308, 21.329], [5.368, 8.845, 15.807], [1.009, 10.102, 17.759], [10.437, 7.588, 13.452], [6.008, 7.744, 19.663], [4.447, 3.781, 21.529], [4.447, 7.558, 22.916], [5.084, 0.846, 17.75], [8.114, 3.126, 17.834], [7.947, 2.311, 22.917], [10.015, 0.023, 16.496], [8.892, 6.894, 16.601], [4.447, 9.031, 21.53], [2.728, 4.652, 19.725], [3.153, 1.729, 14.535], [4.379, 6.855, 19.184], [9.699, 10.146, 21.817], [0.951, 9.032, 21.53], [2.697, 4.896, 21.816], [7.946, 3.782, 21.527], [6.907, 10.126, 19.392], [10.145, 4.572, 19.757], [6.287, 2.738, 19.533], [2.46, 3.576, 15.36], [5.541, 5.112, 19.453], [9.697, 1.014, 23.289], [0.946, 6.307, 21.332], [10.015, 8.463, 16.227], [6.119, 9.8, 13.998], [7.247, -0.11, 15.315], [4.583, 4.934, 15.88], [8.276, 10.385, 11.67], [10.166, 3.828, 11.856], [3.95, 3.274, 11.558], [4.797, 3.745, 17.436], [0.986, 8.32, 14.834], [0.686, 3.691, 15.977], [8.204, 6.758, 14.653], [6.825, 4.398, 17.91], [2.207, 7.19, 19.005], [10.588, 1.978, 16.23], [9.573, 9.494, 19.81], [9.512, 1.578, 13.004], [6.706, 4.832, 16.096], [5.048, 5.645, 14.108], [1.726, 1.395, 13.207], [7.864, 5.967, 18.27], [7.067, 5.108, 14.187], [4.419, 6.536, 17.063], [3.97, 9.519, 11.718]]}, "run_times": ["melt and quench of 2 cells with the learned potential PET-MAD, 64 runs (166 atoms): 3,460 to 5,289 s each on 4 vCPUs (AMD EPYC).", "r²SCAN relaxation, 128 runs (166 atoms): 103 to 1,461 s each on 16 vCPUs (AMD EPYC, Intel Xeon).", "HSE06 single point, 4 runs (166 atoms): 423 to 511 s each on 16 vCPUs (AMD EPYC)."]}